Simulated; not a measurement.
{"formula": "C4H7N3O5S", "space_group": "Cc", "property": "band gap", "method": {"name": "HSE06, without phonons or spin–orbit coupling, but for the values that name the coupling", "program": "dft", "known_error": "In our tests on crystals of molecules or rare-gas atoms, HSE06's gap was 2 to 4.6 eV narrower than our G₀W₀'s and 3.8 narrower than one measured band gap, though 0.3 above one edge of absorption."}, "notes": ["HSE06's band edges were sought on its k-mesh, at points where the ground state's bands lie at or near their edges, and where its own levels pointed to a narrower gap. So a place that symmetry doesn't fix is usually taken from those bands, and is only rough.", "Coordinates of k are in the reciprocal axes of the conventional cell."], "values": {"band_gap_eV": 4.8, "gap_type": "indirect, but nearly direct", "valence_top_at": "near k = (0, 0.35, 0)", "conduction_bottom_at": "zone-boundary point k = (1, 0, 0)", "least_direct_gap_eV": 4.82, "least_direct_gap_at": "Γ", "band_gap_with_spin_orbit_eV": 4.8}, "structure": {"cell": {"a": 14.46, "b": 7.408, "c": 7.352, "beta": 110.24}, "sites": [["C", "4a", 0, 0.0504, 0], ["C", "4a", 0.0288, 0.3674, 0.0244], ["C", "4a", 0.3899, 0.2468, 0.2689], ["C", "4a", 0.4476, 0.0981, 0.3672], ["H", "4a", 0.0776, 0.4714, 0.1081], ["H", "4a", 0.1155, 0.1707, 0.2097], ["H", "4a", 0.1222, 0.1827, 0.6545], ["H", "4a", 0.2732, 0.3445, 0.0443], ["H", "4a", 0.2865, 0.1108, 0.0513], ["H", "4a", 0.3817, 0.4703, 0.7733], ["H", "4a", 0.4263, 0.0382, 0.8173], ["O", "4a", 0.0203, 0.1069, 0.556], ["O", "4a", 0.1881, 0.2464, 0.711], ["O", "4a", 0.2028, 0.4273, 0.4429], ["O", "4a", 0.2121, 0.1004, 0.4337], ["O", "4a", 0.3438, 0.272, 0.6685], ["N", "4a", 0.0547, 0.1959, 0.0882], ["N", "4a", 0.3114, 0.2332, 0.1119], ["N", "4a", 0.4185, 0.4142, 0.3427], ["S", "4a", 0.2386, 0.2633, 0.5546]], "relaxed_in": "r²SCAN+rVV10", "starting_structure": "a measured one from the Crystallography Open Database"}, "ground_state": {"method": "r²SCAN+rVV10", "program": "dft", "energy_above_hull_meV_per_atom": 96, "band_gap_eV": 3.93, "magnetic_order": "none"}, "notes_on_the_results": {"notes": ["Spin–orbit coupling doesn't change the gap in r²SCAN on this structure, and so is taken not to change HSE06's."]}, "run_times": {"this_property": ["HSE06 single point with band energies (40 atoms, 16 k-points, bands at 5 k-points): 21 s on 16 vCPUs (AMD EPYC).", "r²SCAN single point (40 atoms, 24 k-points): 20 s on 4 vCPUs (Intel Xeon).", "r²SCAN single point (40 atoms, 120 k-points): 11 s on 16 vCPUs (AMD EPYC).", "r²SCAN single point with band energies, 2 runs (40 atoms, 24 k-points): 9 s (bands at 20 k-points) and 22 s (bands at 63 k-points) on 16 vCPUs (AMD EPYC).", "r²SCAN+SOC single point with band energies (40 atoms, 24 k-points, with a search for the band edges over many further k-points): 58 s on 16 vCPUs (AMD EPYC).", "Together these used 34 vCPU-minutes.", "Of these, the runs added for a study of the band edges with spin–orbit coupling (methods run: r²SCAN, r²SCAN+SOC) used 28 vCPU-minutes.", "A calculation may also rest on runs that weren't added for it."]}}